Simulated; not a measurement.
{"formula": "BiVO4", "space_group": "C2", "property": "elastic stiffness", "method": {"name": "r²SCAN, from the stresses under strains of about 1% with the atoms relaxed, at 0 K", "program": "dft", "known_error": "In our tests of r²SCAN on semiconductors and insulators without moments, the bulk modulus was typically 6% from the measured one (167 crystals), and the shear modulus 4%, mostly too high (57)."}, "notes": ["The constants are the independent ones, in Voigt's notation, with x along a and y in the plane of a and b.", "The first three moduli are a polycrystal's, as Hill's means of Reuss's and Voigt's bounds, and they give the sound speeds and the Debye temperature. The hydrostatic bulk modulus is a single crystal's, in the limit of zero pressure. The minimum conductivity is Cahill's estimate of what vibrations alone would carry in the same solid fully disordered, at high temperature, and isn't the crystal's.", "An elastically stable crystal can still have unstable vibrations.", "The values leave out spin–orbit coupling.", "The remaining notes are on the crystal's structure and ground state.", "With spin–orbit coupling a gap in r²SCAN is usually too narrow, so it needn't be nearer the real one than the gap without."], "caution": "Some of these results are doubtful; see the notes after them.", "values": {"bulk_modulus_GPa": 22.9, "shear_modulus_GPa": 20.6, "young_modulus_GPa": 47.6, "poisson_ratio": 0.15, "elastically_stable": true, "elastic_constants_GPa": {"C11": 49.8, "C12": 8.3, "C13": 21.9, "C22": 34.4, "C23": 3.9, "C33": 66.9, "C44": 16.4, "C55": 57.7, "C66": 13.9, "C15": 18.0, "C25": -16.4, "C35": 19.0, "C46": -4.8}, "density_g_per_cm3": 5.8, "hydrostatic_bulk_modulus_GPa": 21.5, "bulk_modulus_bounds_GPa": [21.5, 24.4], "shear_modulus_bounds_GPa": [15.8, 25.4], "universal_anisotropy_index": 3.2, "bulk_over_shear_modulus": 1.11, "young_moduli_along_x_y_z_GPa": [35.7, 25.3, 54.1], "linear_compressibilities_along_x_y_z_per_TPa": [11.4, 25.5, 9.57], "longitudinal_sound_speed_km_per_s": 2.95, "transverse_sound_speed_km_per_s": 1.88, "mean_sound_speed_km_per_s": 2.07, "debye_temperature_K": 248, "minimum_lattice_thermal_conductivity_W_per_m_K": 0.6}, "measured": ["Measured on BiVO4 (C2/c): bulk modulus 150 GPa.", "Measured on BiVO4 (pucherite, Pbcn): density 6.57 g/cm³ (calculated from X-ray cell).", "Measured on BiVO4 (pucherite, Pbcn): density 6.57 g/cm³."], "structure": {"cell": {"a": 7.734, "b": 5.485, "c": 5.263, "beta": 123.84}, "sites": [["Bi", "2a", 0, 0, 0], ["V", "2b", 0, 0.4327, 0.5], ["O", "4c", 0.1212, 0.2621, 0.8354], ["O", "4c", 0.193, 0.6101, 0.5433]], "relaxed_in": "r²SCAN", "starting_structure": "a calculated one from the Materials Project"}, "ground_state": {"method": "r²SCAN", "program": "dft", "energy_above_hull_meV_per_atom": 51, "magnetic_order": "none"}, "notes_on_the_results": {"notes": ["The crystal is so anisotropic that its polycrystal's shear modulus, and what follows from that, is only a rough guide.", "The remaining notes are on the crystal's structure and ground state.", "The crystal lies 51 meV per atom above another structure of this formula, one from the Materials Project in space group I4_1/a.", "Without spin–orbit coupling, a wide gap in r²SCAN of an oxide of Bi is typically within about 10% of the measured edge of absorption."]}, "run_times": {"this_property": ["r²SCAN relaxation in a fixed cell for the elastic constants, 5 runs (6 atoms, 6×6×6 k-mesh): from 10 s (1 step) to 26 s (5 steps) on 4 vCPUs (AMD EPYC), summing to 1.9 min.", "r²SCAN relaxation in a fixed cell for the elastic constants, 4 runs (6 atoms, 6×6×6 k-mesh): from 14 s (5 steps) to 17 s (6 steps) on 16 vCPUs (AMD EPYC), summing to 62 s.", "Together these used 24 vCPU-minutes."]}}